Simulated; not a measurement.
{"formula": "C22H15Cl2O6P", "space_group": "P1", "property": "refractive index and optical absorption", "method": {"name": "r²SCAN+rVV10 by independent particles, moved to HSE06's gap, without excitons, local fields, phonons or spin–orbit coupling", "program": "dft", "known_error": "In our tests on three crystals of molecules or rare-gas atoms the refractive index was 6 to 9% too high, partly because their relaxed cells are denser than the measured ones."}, "notes": ["The onsets rest on HSE06's gap, which is too narrow in such crystals, and leave out excitons, which lower a real edge and so take back much of that error, or reverse it. In our two tests, that gap lay 0.3 and 0.4 eV above the measured edge of absorption.", "Coordinates of k are in the reciprocal axes of the conventional cell.", "The remaining notes are on the crystal's structure and ground state.", "In a crystal of molecules, the gap in r²SCAN+rVV10 was typically 35 to 45% narrower than by G₀W₀ in our tests."], "values": {"refractive_index_at_long_wavelengths": 1.76, "electronic_permittivity": 3.11, "refractive_index_at_589_nm": 1.81, "refractive_index_at_589_nm_by_polarisation": {"at 32° from a": 1.73, "at 12° from b": 1.82, "nearly perpendicular to the ab plane": 1.88}, "birefringence_at_long_wavelengths": 0.136, "birefringence_at_589_nm": 0.148, "abbe_number": 23, "onset_of_direct_absorption_at_1_per_μm_eV": 4.63, "onset_above_band_gap_eV": 0.02, "onset_of_direct_absorption_at_10_per_μm_eV": 4.72, "direct_absorption_at_589_nm_per_μm": 0, "efficiency_of_an_ideal_solar_cell_0.5_μm_thick_by_direct_absorption_percent": 0.0}, "structure": {"cell": {"a": 7.817, "b": 8.312, "c": 9.404, "alpha": 97.98, "beta": 110.21, "gamma": 111.32}, "sites": [["C", "1a", 0, 0, 0], ["C", "1a", 0.0001, 0.6453, 0.2061], ["C", "1a", 0.0702, 0.2239, 0.7336], ["C", "1a", 0.1172, 0.358, 0.8674], ["C", "1a", 0.1284, 0.1356, 0.4945], ["C", "1a", 0.168, 0.2722, 0.6354], ["C", "1a", 0.2582, 0.5357, 0.9032], ["C", "1a", 0.3094, 0.451, 0.6723], ["C", "1a", 0.3547, 0.5819, 0.8055], ["C", "1a", 0.45, 0.0469, 0.8492], ["C", "1a", 0.533, 0.0388, 0.0035], ["C", "1a", 0.5428, 0.0376, 0.748], ["C", "1a", 0.5673, 0.5421, 0.3384], ["C", "1a", 0.5999, 0.8625, 0.398], ["C", "1a", 0.6339, 0.4199, 0.3954], ["C", "1a", 0.6499, 0.7158, 0.4399], ["C", "1a", 0.7143, 0.0238, 0.061], ["C", "1a", 0.7221, 0.02, 0.8046], ["C", "1a", 0.7801, 0.4721, 0.5509], ["C", "1a", 0.7971, 0.7686, 0.5952], ["C", "1a", 0.8077, 0.015, 0.9604], ["C", "1a", 0.8636, 0.6467, 0.6525], ["H", "1a", 0.0421, 0.3266, 0.9445], ["H", "1a", 0.1292, 0.7441, 0.1972], ["H", "1a", 0.1559, 0.1112, 0.2978], ["H", "1a", 0.2937, 0.6374, 1.0084], ["H", "1a", 0.3092, 0.0586, 0.8069], ["H", "1a", 0.3841, 0.4849, 0.5954], ["H", "1a", 0.4659, 0.7192, 0.8334], ["H", "1a", 0.4535, 0.5045, 0.2182], ["H", "1a", 0.4537, 0.0405, 0.0778], ["H", "1a", 0.4758, 0.0424, 0.6278], ["H", "1a", 0.5715, 0.2828, 0.3196], ["H", "1a", 0.7797, 0.0159, 0.1803], ["H", "1a", 0.8304, 0.3752, 0.5933], ["H", "1a", 0.9779, 0.6855, 0.7723], ["H", "1a", 0.9546, 0.7061, 0.2873], ["P", "1a", 0.8689, 0, 0.6974], ["O", "1a", 0.0427, 0.9728, 0.4733], ["O", "1a", 0.0434, 0.9859, 0.8773], ["O", "1a", 0.1137, 0.0021, 0.1293], ["O", "1a", 0.1955, 0.207, 0.3966], ["O", "1a", 0.4804, 0.8556, 0.2715], ["O", "1a", 0.7084, 0.0152, 0.5221], ["Cl", "1a", 0.0702, 0.4815, 0.2775], ["Cl", "1a", 0.7915, 0.5471, 0.0136]], "relaxed_in": "r²SCAN+rVV10", "starting_structure": "a measured one from the Crystallography Open Database"}, "ground_state": {"method": "r²SCAN+rVV10", "program": "dft", "energy_above_hull_meV_per_atom": 253, "magnetic_order": "none"}, "notes_on_the_results": {"notes": ["Every transition is moved up by 0.88 eV, which makes the least direct gap 4.63 eV, as in HSE06. That is also its band gap, to within 0.02 eV.", "The transition across r²SCAN+rVV10's least direct gap, at the zone-boundary point k = (0, 0.5, −0.5), is weak: its Kane energy 2|p|²/m is 0.27 eV, as a mean over polarisations. The first transition at that point whose mean Kane energy is 1 eV or more lies 0.54 eV higher. But absorption is strong just above that gap, so the transition across the least direct gap doesn't describe the edge.", "Some polarisation reaches 1 per μm at 4.63 eV, and at 4.72 eV all of them do, a spread of 0.09 eV. The first polarisation lies at 50° from b and the last at 46° from c, 85° apart.", "Up to 12 eV, the mean ε₂, smoothed by 0.1 eV, has 5 peaks, of which the lowest in energy and the most prominent are 5.3 at 5.2 eV, 4.1 at 6.1 eV, 1.8 at 9.3 eV and 2.7 at 11.3 eV.", "The remaining notes are on the crystal's structure and ground state.", "Its volume ends 5% smaller than in the measured structure from which it began. The calculation leaves out thermal and zero-point expansion."]}, "run_times": {"this_property": ["HSE06 single point with band energies (46 atoms, 12 k-points, bands at 7 k-points): 39 s on 16 vCPUs (AMD EPYC).", "r²SCAN+rVV10 single point with independent-particle optics (46 atoms, 36 k-points, 198 bands, k·p interpolation between the k-points): 43 s on 16 vCPUs (AMD EPYC).", "r²SCAN+rVV10 single point with independent-particle optics (46 atoms, 36 k-points, 1 k-point for the optics, 72 empty bands): 43 s on 16 vCPUs (AMD EPYC).", "Together these used 33 vCPU-minutes."]}}